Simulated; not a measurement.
{"title": "The residual resistivity of amorphous Al3Ir", "composition, at.%": {"Al": 75.0, "Ir": 25.0}, "the perfect crystal": "Al3Ir (space group P6_3/mmc), P6_3/mmc (194)", "series": ["The residual resistivity of amorphous Ir–Al", "The residual resistivity of Al3Ir (space group P6_3/mmc) as it loses its order", "The residual resistivity of amorphous aluminides"], "method": "The Kubo–Greenwood formula, summed by our own script on the levels and velocities of plane-wave PAW DFT in VASP 6.6.1, in r²SCAN, PBEsol and LDA, all on structures that PBEsol relaxed at 400 eV on 2×2×2 k-points. Each method has one self-consistent run on each cell, on 8 other inequivalent k-points, at 400 eV, with a Gaussian smearing of 0.1 eV and the PBE PAW datasets Al and Ir. The runs have no spin, and no moments were tried. A periodic cell conducts perfectly by itself, so each one's conductivity, as a mean over directions, was summed with an added scattering rate η of 0.1 to 0.5 eV (a Lorentzian's half width), and fitted to 1/(ρ + aη) + cη. The result is the cells' mean ρ, and the extrapolation is our own. The atoms are at rest, so it leaves out phonons, as well as grain boundaries, surfaces, spin–orbit coupling and localisation beyond the cell.", "structures found by": "Three glasses of 140 atoms in a cube were quenched on the learned potential PET-MAD-XS, which has no spin, with every mass set to 40 u. Each random packing was held at 4200 K for 4 ps, cooled to 1260 K at a fixed volume, in 20 ps, and then further at zero pressure. The learned potential PET-MAD relaxed its atoms, and PBEsol then relaxed those and its volume. That is a far faster quench than any real one, and a deposited film may be less dense, differently ordered, partly crystalline or of several phases.", "our tests": "We haven't tested the size of the glass's cell, or the speed of its quench.", "lab check": "This method missed its lab check on glasses. r²SCAN (or PBEsol, for one with moments) was off by a factor of 1.5 on average, where our limit for passing is 1.35, against the measured resistivities of 14 amorphous alloys of transition metals with Si, Al or N. It was too low for 12 of them, and sevenfold too low for the richest in Si. It also put two of Ti with Si in the wrong order, among three pairs that differ only in composition. All were of two elements, only one had N, and none had Cu, Ru, Rh, Ir, B, C, O or two transition metals.", "results": {"r²SCAN": {"the residual resistivity, in µΩ·cm": 225, "the same from each cell alone, µΩ·cm": [246, 236, 193], "the same from η of 0.2 to 0.6 eV, µΩ·cm": 225, "states at the Fermi level, per eV and atom": 0.26, "the perfect crystal's states there": 0.22, "energy over the perfect crystal, eV per atom": 0.189}, "PBEsol": {"the residual resistivity, in µΩ·cm": 212, "the same from each cell alone, µΩ·cm": [230, 221, 184], "the same from η of 0.2 to 0.6 eV, µΩ·cm": 211, "states at the Fermi level, per eV and atom": 0.28, "the perfect crystal's states there": 0.25, "energy over the perfect crystal, eV per atom": 0.16}, "LDA": {"the residual resistivity, in µΩ·cm": 210, "the same from each cell alone, µΩ·cm": [229, 219, 183], "the same from η of 0.2 to 0.6 eV, µΩ·cm": 209, "states at the Fermi level, per eV and atom": 0.28, "the perfect crystal's states there": 0.25, "energy over the perfect crystal, eV per atom": 0.158}}, "the methods' range, as % of their mean": 7, "each element's rough share of the states at the Fermi level within the atoms' spheres, in r²SCAN, %": {"Al": 31, "Ir": 69}, "the relaxed cells, in PBEsol": {"density, g/cm³": 7.15, "the perfect crystal's density, g/cm³": 7.44, "swelling over the perfect crystal with as many atoms, % by volume (unsure by 0.5 points or more)": 4.1, "shortest and typical distance from an atom of the first element to the nearest of the second, Å": {"Ir–Ir": [2.8, 3.05], "Ir–Al": [2.36, 2.46], "Al–Al": [2.48, 2.66]}}, "the first cell": {"vectors, Å": [[13.074, 0.0, 0.0], [0.0, 13.074, 0.0], [0.0, 0.0, 13.074]], "atoms, Å": [["Al", 9.0, 4.55, 4.69], ["Al", 2.67, 11.4, 3.66], ["Al", 2.15, 12.4, 7.93], ["Al", 1.36, 9.06, 3.18], ["Al", 5.69, 8.32, 11.91], ["Al", 10.84, 8.51, 10.36], ["Al", 7.04, 10.69, 7.92], ["Al", 8.11, 4.0, 10.05], ["Al", 9.18, 3.33, 7.34], ["Al", 0.02, 9.15, 8.27], ["Al", 10.23, 5.25, 0.95], ["Al", 3.87, 4.58, 2.36], ["Al", 5.41, 3.95, 4.46], ["Al", 13.03, 6.28, 7.12], ["Al", 8.63, 0.35, 11.44], ["Al", 8.25, 0.74, 6.7], ["Al", 11.19, 12.73, 12.26], ["Al", 3.72, 7.15, 1.08], ["Al", 10.73, 1.08, 7.97], ["Al", 3.01, 4.37, 6.19], ["Al", 6.69, 13.03, 9.17], ["Al", 12.09, 11.01, 10.48], ["Al", 12.21, 11.86, 7.26], ["Al", 1.41, 3.8, 3.32], ["Al", 7.09, 11.07, 5.19], ["Al", 12.7, 7.14, 2.75], ["Al", 3.56, 0.89, 5.99], ["Al", 7.67, 7.33, 1.1], ["Al", 6.44, 1.82, 11.05], ["Al", 1.73, 10.46, 10.18], ["Al", 1.53, 1.11, 2.97], ["Al", 8.64, 6.16, 7.05], ["Al", 2.09, 2.13, 8.13], ["Al", 1.65, 3.02, 10.72], ["Al", 7.81, 9.7, 2.58], ["Al", 4.2, 10.16, 6.09], ["Al", 8.35, 3.0, 12.97], ["Al", 4.05, 0.56, 2.81], ["Al", 2.29, 6.42, 4.04], ["Al", 11.75, 0.98, 3.16], ["Al", 6.75, 12.57, 2.79], ["Al", 8.37, 8.61, 10.96], ["Al", 7.11, 10.9, 10.82], ["Al", 5.66, 4.44, 11.35], ["Al", 5.98, 11.22, 0.25], ["Al", 0.2, 11.47, 2.6], ["Al", 10.68, 2.5, 10.58], ["Al", 2.0, 1.6, 12.96], ["Al", 1.67, 4.96, 8.73], ["Al", 13.03, 0.2, 0.77], ["Al", 10.84, 10.09, 3.36], ["Al", 8.8, 8.71, 8.13], ["Al", 6.38, 2.28, 7.95], ["Al", 1.28, 2.39, 5.53], ["Al", 6.92, 8.31, 5.88], ["Al", 4.58, 10.65, 9.53], ["Al", 4.18, 3.49, 9.14], ["Al", 9.17, 12.14, 9.1], ["Al", 8.69, 11.79, 0.51], ["Al", 5.9, 1.31, 4.72], ["Al", 7.02, 2.2, 2.51], ["Al", 11.64, 2.67, 5.56], ["Al", 3.34, 4.57, 12.7], ["Al", 11.46, 9.52, 6.11], ["Al", 10.97, 2.4, 0.45], ["Al", 12.26, 7.79, 12.61], ["Al", 9.18, 0.88, 1.71], ["Al", 2.34, 7.64, 6.65], ["Al", 4.61, 8.3, 8.0], ["Al", 12.72, 4.2, 12.73], ["Al", 12.57, 3.49, 7.93], ["Al", 4.4, 0.5, 0.18], ["Al", 3.22, 9.85, 1.37], ["Al", 10.83, 7.27, 5.29], ["Al", 2.89, 0.35, 10.53], ["Al", 1.36, 6.13, 11.76], ["Al", 3.9, 6.37, 10.71], ["Al", 10.52, 5.25, 11.4], ["Al", 10.75, 5.24, 8.84], ["Al", 2.83, 8.61, 11.9], ["Al", 5.08, 9.89, 3.47], ["Al", 9.53, 11.39, 6.52], ["Al", 10.28, 7.77, 1.87], ["Al", 0.07, 0.7, 9.67], ["Al", 5.52, 12.52, 6.94], ["Al", 10.46, 9.87, 0.13], ["Al", 7.79, 5.76, 12.04], ["Al", 0.2, 12.81, 5.04], ["Al", 5.63, 6.94, 3.05], ["Al", 12.79, 6.87, 9.78], ["Al", 5.95, 4.77, 7.09], ["Al", 11.74, 3.7, 2.83], ["Al", 6.25, 6.27, 9.35], ["Al", 1.4, 5.35, 1.29], ["Al", 12.82, 5.27, 4.74], ["Al", 9.08, 1.84, 4.35], ["Al", 5.47, 3.03, 0.54], ["Al", 8.56, 7.24, 3.81], ["Al", 1.11, 10.21, 5.77], ["Al", 3.29, 11.34, 12.17], ["Al", 0.8, 10.4, 0.07], ["Al", 4.57, 6.7, 5.66], ["Al", 2.18, 7.78, 9.36], ["Al", 9.3, 12.13, 3.82], ["Al", 7.33, 4.88, 2.42], ["Ir", 9.04, 9.55, 4.86], ["Ir", 3.39, 2.6, 4.19], ["Ir", 0.25, 2.61, 1.46], ["Ir", 5.55, 8.84, 1.36], ["Ir", 7.88, 9.59, 0.01], ["Ir", 10.9, 4.91, 6.43], ["Ir", 10.7, 5.79, 3.36], ["Ir", 0.04, 1.06, 7.23], ["Ir", 9.64, 11.01, 11.22], ["Ir", 10.93, 12.13, 1.77], ["Ir", 6.97, 0.7, 0.38], ["Ir", 6.84, 5.9, 5.01], ["Ir", 9.74, 7.26, 12.56], ["Ir", 0.87, 12.31, 11.56], ["Ir", 12.28, 9.37, 1.63], ["Ir", 9.32, 3.3, 2.27], ["Ir", 8.74, 6.47, 9.67], ["Ir", 4.88, 12.09, 4.61], ["Ir", 4.25, 0.92, 8.52], ["Ir", 8.65, 1.67, 9.21], ["Ir", 1.39, 7.85, 0.78], ["Ir", 3.9, 5.88, 8.12], ["Ir", 11.03, 7.55, 7.91], ["Ir", 10.81, 10.32, 8.48], ["Ir", 2.32, 12.39, 1.26], ["Ir", 7.31, 3.0, 5.78], ["Ir", 12.66, 4.44, 10.29], ["Ir", 6.5, 8.8, 9.44], ["Ir", 2.52, 9.89, 7.92], ["Ir", 12.7, 1.81, 11.81], ["Ir", 4.02, 2.45, 11.55], ["Ir", 10.71, 0.38, 5.53], ["Ir", 5.71, 5.68, 0.59], ["Ir", 5.26, 12.59, 11.16], ["Ir", 0.4, 7.82, 5.15]]}, "run_times": ["melting and quenching, on the learned potential PET-MAD-XS, 3 runs (140 atoms): 1,330 to 1,392 s each on 4 vCPUs (AMD EPYC).", "relaxations with the learned potential PET-MAD, and not DFT, 4 runs (140 to 192 atoms): 33 to 37 s each on 4 vCPUs (AMD EPYC, Intel Xeon).", "PBEsol relaxation, in VASP, 7 runs (140 to 192 atoms): 184 to 1,563 s each on 32 vCPUs (AMD EPYC).", "r²SCAN single point with optical matrix elements, in VASP, 6 runs (140 to 192 atoms): 664 to 1,341 s each on 32 vCPUs (AMD EPYC).", "PBEsol single point with optical matrix elements, in VASP, 6 runs (140 to 192 atoms): 340 to 859 s each on 32 vCPUs (AMD EPYC, Intel Xeon).", "LDA single point with optical matrix elements, in VASP, 6 runs (140 to 192 atoms): 366 to 834 s each on 32 vCPUs (AMD EPYC, Intel Xeon)."]}